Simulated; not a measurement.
{"formula": "Y4Bi2SbSe", "space_group": "P2/m", "property": "Mössbauer parameters", "of": {"nucleus": "121Sb"}, "method": {"name": "r²SCAN+rVV10", "program": "dft", "known_error": "In our tests its isomer shifts missed 16 measured ones by 0.5 mm/s on average, and its quadrupole couplings missed 83 measured ones of various elements, three of them Sb's, by 10% in the median."}, "notes": ["The parameters are for atoms at rest. Velocities are for the γ ray of 37.13 keV. The coupling is eQVzz, for the ground level's tabulated quadrupole moment Q of −543 mb (Stone, IAEA, INDC(NDS)-0833, 2021).", "The isomer shift is against InSb, from the density at the nucleus by a straight line that is fitted to the measured shifts of 16 sites. In our tests that line put InSb itself at +0.47 mm/s, and not at zero. How well it ranks similar crystals hasn't been tested.", "Spin–orbit coupling is left out, which can move the gradients at and beside Bi and Sb. In our tests it moved some heavy elements' by next to nothing, and Bi's in Bi₂Se₃ by over half."], "values": {"sites": {"Sb": {"isomer_shift_mm_per_s": 1.63, "quadrupole_coupling_mm_per_s": -1.06, "Vzz_1e21_V_per_m2": 2.41, "asymmetry": 0.78, "Vzz_axis": "along a"}}}, "structure": {"cell": {"a": 7.51, "b": 4.34, "c": 7.521, "beta": 109.52}, "sites": [["Y", "2m", 0.2507, 0, 0.7417], ["Y", "2n", 0.2556, 0.5, 0.2596], ["Bi", "1a", 0, 0, 0], ["Bi", "1e", 0.5, 0.5, 0], ["Sb", "1f", 0, 0.5, 0.5], ["Se", "1g", 0.5, 0, 0.5]], "relaxed_in": "r²SCAN+rVV10", "starting_structure": "a calculated one from the Alexandria database"}, "ground_state": {"method": "r²SCAN+rVV10", "program": "dft", "energy_above_hull_meV_per_atom": 13, "magnetic_order": "none"}, "notes_on_the_results": {"notes": ["By Löwdin's projections, Sb's valence shell holds 1.51 s and 4.02 p electrons, of which the p orbital along the axis of Vzz holds 1.34 electrons, and the two across it 1.34 each on average. These counts move charge from anions to cations, so they compare only between sites with like neighbours, and to about 0.03 electron. In our tests an imbalance of under 0.2 electron followed the gradient poorly. In a few test crystals an s electron was worth about −19 mm/s of shift, and a p electron +1."]}, "run_times": {"this_property": ["r²SCAN+rVV10 single point with electric field gradients, 2 runs (8 atoms): 22 s (864 k-points) and 40 s (1,760 k-points) on 16 vCPUs (AMD EPYC).", "r²SCAN+rVV10 single point (8 atoms, 384 k-points): 16 s on 16 vCPUs (AMD EPYC).", "Together these used 21 vCPU-minutes."]}}